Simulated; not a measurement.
{"sort": "dissociative adsorption", "process": "Steps of this sort occur in an inhibitor's adsorption for area-selective deposition. These molecules and this surface are one of many combinations that were calculated for comparison, and need not be a working process.", "equation": "SiMe₃Cl → SiMe₃* + Cl*", "notation": "A star marks what is bound to the surface. Me is methyl.", "surface": "bare TiN(100)", "molecules": ["SiMe₃Cl, chlorotrimethylsilane"], "series": [{"series": "on several surfaces: SiMe₃Cl dissociates at its bond to Cl", "what_changes": "the surface", "here": "bare TiN(100)"}, {"what_changes": "the ligand L", "here": "Cl"}, {"what_changes": "the rest of the precursor", "here": "SiMe₃Cl"}], "method": {"slab": "The slab was cut from the bulk crystal, with 4 atomic layers. The lowest 2 are held at the bulk's places. The cell has r²SCAN+rVV10's own lattice constants. For this record DFT relaxed all but the 52 held atoms of the slab's 104 (Ti₅₂N₅₂), in a periodic cell of 10.77 by 10.77 Å at 90° (1.16 nm²) that is 25 Å high.", "dft": "Plane-wave PAW DFT in our DFT code, with a cutoff of 510 eV (around which the plane waves fade out), a 3×3 mesh of k-points centred on Γ, Gaussian smearing of 0.2 eV and a dipole correction. Each gas is one molecule in a box, at the same cutoff. Structures were converged on r²SCAN+rVV10's own forces, to 0.03 eV/Å unless a doubt says otherwise, by our optimiser, in which a learned potential only chooses the next point. Each energy is then a single point with a search for lower electronic states, magnetic ones included. The values in rev-vdW-DF2 and RPBE are such single points on r²SCAN+rVV10's structures, and not those methods' own minima or saddles. RPBE has no dispersion term, so can put a state that dispersion binds, as it does a large adsorbed molecule, far too high.", "search": "Paths were searched with the potential PET-MAD (PET-MAD-S 1.6, learned from r²SCAN without spin), with D3(BJ) added. From 4 choices of reacting atoms it relaxed 205 poses with the bonds half made, tried to climb from 32 of them to saddles, and drove the bonds from 20 other starts, and found 19 paths, repeats included. The choices were of these sorts: with the molecule's Si brought to an N atom bonded to five Ti, and its Cl to a Ti atom bonded to five N; over one Ti atom; with the molecule's Si brought to a Ti atom bonded to five N, and its Cl to a Ti atom bonded to five N; with only the ligand brought to a Ti atom bonded to five N. A second learned potential made 161 further searches for saddles and relaxed 200 poses of the adsorbed gas. 9 of the lowest paths were then tried in DFT. The record gives one that runs downhill from the gas if there is one, and otherwise the lowest, preferring those without side reactions. Each saddle has a negative curvature in DFT, and was followed down on both sides. A lower path, or another reaction altogether, may exist. Any barrier between the gas and the path's start wasn't searched for in DFT.", "zero_point_terms": "They are harmonic, from the vibrations of 15 atoms at and around the reacting bonds, with all the others held. Each is for r²SCAN+rVV10's own states, and needn't suit a method whose value is between others. None is given for a value whose free molecule isn't wholly among those atoms. ", "warnings": "The optimiser's points go through the program's interface for dynamics, which can warn of a trajectory's energy whenever the search jumps to an unrelated structure. A real change of electronic state at a given structure shows against its single point, and is then listed as a doubt."}, "known_errors": ["This sort of step missed our check against measurements. Against 10 barriers from the gas to the dissociation of H₂, CH₄ and NH₃ on elemental metals, derived from experiments, r²SCAN+rVV10 was off by 0.34 eV on average (55% of their mean size), and too low in 9. Of 24 differences over 0.3 eV between those cases, r²SCAN+rVV10 had the right sign in 24, and was off by 0.26 eV (35%) on average. Most of the references are for a rigid face, where ours relaxes. That of H₂ on Ru is on the way in from the gas, where ours is a later saddle. No precursor was checked.", "In 97 random steps of this kind, searched with one potential, a second search with twice the tries found a path more than 0.1 eV lower, or one with no barrier, in 16, where barriers averaged 0.9 eV. Three slower ones hadn't ended, and neither search can find a mechanism that wasn't among its routes.", "On our structures, mostly of non-metals, VASP's single points repeated 133 of r²SCAN+rVV10's barriers to 0.008 eV on average (1% of their mean size), and 159 reaction energies to 0.012 eV (1%). A finer k-mesh moved such values by under 0.01 eV on average (under 1%), and by 0.17 eV at most.", "Reactions weren't tested so.", "Energies are electronic ones, extrapolated to no smearing, with no zero-point, thermal or entropy terms and no spin–orbit coupling. They hold for this slab and coverage, and the slab's size wasn't varied for this case."], "doubts": ["Some of these results are doubtful; see the notes after them."], "reacting_bonds": {"site_and_mechanism": "with the molecule's Si brought to a Ti atom bonded to five N, and its Cl to a Ti atom bonded to five N", "bonds_to_break": ["Si105–Cl118"], "pairs_that_the_search_drew_together": ["Si105–Ti82", "Cl118–Ti86"]}, "outcome": "One saddle was found on the path.", "values": [{"quantity": "barrier", "definition": "The energy of the saddle less that of the path's start.", "eV": {"r²SCAN+rVV10": 0.86, "rev-vdW-DF2": 0.9, "RPBE": 1.03}, "agreement": "The slab's 2 methods with dispersion span 0.04 eV, or 5% of r²SCAN+rVV10's value.", "zero_point_term_to_add_eV": {"r²SCAN+rVV10": -0.04}}, {"quantity": "saddle's energy from the gas", "definition": "The energy of the saddle less that of the reactants apart. It's negative where the saddle lies below the gas's level.", "eV": {"rev-vdW-DF2": 0.33, "RPBE": 1.4}}, {"quantity": "reverse barrier", "definition": "The energy of the saddle less that of the path's end.", "eV": {"r²SCAN+rVV10": 1.14, "RPBE": 0.95}, "zero_point_term_to_add_eV": {"r²SCAN+rVV10": -0.01}}, {"quantity": "largest rise", "definition": "Each method's own largest rise from one state to a later one, between the reactants and the products, among the states that it calculated. In r²SCAN+rVV10 it's from the path's start to the saddle.", "eV": {"r²SCAN+rVV10": 0.86, "rev-vdW-DF2": 0.9, "RPBE": 1.4}, "agreement": "The slab's 2 methods with dispersion span 0.04 eV, or 5% of r²SCAN+rVV10's value.", "zero_point_term_to_add_eV": {"r²SCAN+rVV10": -0.04}}, {"quantity": "adsorption energy", "definition": "The energy of the path's start less that of the reactants apart. It's negative where the gas binds, before it reacts. Only places near the reacting sites were searched.", "eV": {"r²SCAN+rVV10": -0.7, "rev-vdW-DF2": -0.57, "RPBE": 0.37}, "agreement": "The slab's 2 methods with dispersion agree on the sign, and span 0.13 eV, or 19% of r²SCAN+rVV10's value. RPBE, without dispersion, has the opposite sign to r²SCAN+rVV10."}, {"quantity": "reaction energy", "definition": "The energy of the path's end less that of the reactants apart. It's negative where the step releases energy. The product is the minimum in which this path ends, and may not be the lowest.", "eV": {"rev-vdW-DF2": -0.65, "RPBE": 0.45}}, {"quantity": "reaction energy to the lowest product found", "definition": "The same equation's energy, to the lowest product of a separate search over sites and conformers, which a learned potential proposed and DFT relaxed. No path to that product was calculated. This case's series take this value. Its route or site, before it relaxed: with the molecule's Si brought to an N atom bonded to five Ti, and its Cl to a Ti atom bonded to five N.", "eV": {"r²SCAN+rVV10": -1.43, "rev-vdW-DF2": -1.11, "RPBE": 0.35}, "agreement": "The slab's 2 methods with dispersion agree on the sign, and span 0.32 eV, or 22% of r²SCAN+rVV10's value. RPBE, without dispersion, has the opposite sign to r²SCAN+rVV10."}], "rate_constants": {"about": "log₁₀ of rates in s⁻¹ over one saddle at one site, by harmonic transition-state theory. Each takes its method's energies, and r²SCAN+rVV10's quantum vibrations of the atoms that the zero-point terms cover, with those under 50 cm⁻¹ raised to that. The spread is that of the methods with dispersion. It isn't the whole error, since tunnelling, other paths, anharmonic motion and the other atoms' entropy are left out. None is given where a barrier is too low for the theory, or from a molecule that the method binds by under 3kT. They haven't been checked against measurements, and aren't rates of growth or etching.", "tables": [{"of": "From the path's start over the saddle. The molecule can desorb instead, so this doesn't rank gases by how readily they react. ", "rates": [{"log10_per_second": {"RPBE": null}}, {"celsius": 200, "log10_per_second": {"r²SCAN+rVV10": 4.0, "rev-vdW-DF2": 3.6, "RPBE": null}, "spread_in_decades": 0.4}, {"celsius": 300, "log10_per_second": {"r²SCAN+rVV10": 5.6, "rev-vdW-DF2": 5.2, "RPBE": null}, "spread_in_decades": 0.4}, {"celsius": 400, "log10_per_second": {"r²SCAN+rVV10": 6.7, "rev-vdW-DF2": 6.4, "RPBE": null}, "spread_in_decades": 0.3}]}, {"of": "Backwards from the path's end over the saddle. ", "rates": [{"spread_in_decades": 2.1}, {"celsius": 200, "log10_per_second": {"r²SCAN+rVV10": 0.3, "rev-vdW-DF2": 1.9, "RPBE": 2.3}}, {"celsius": 300, "log10_per_second": {"r²SCAN+rVV10": 2.4, "rev-vdW-DF2": 3.7, "RPBE": 4.0}, "spread_in_decades": 1.3}, {"celsius": 400, "log10_per_second": {"r²SCAN+rVV10": 3.9, "rev-vdW-DF2": 5.0, "RPBE": 5.3}}]}]}, "notes": ["rev-vdW-DF2's values are less sure, since the program warned of the path's start and the saddle (density in vacuum).", "RPBE's values are less sure, since the program warned of the path's start and the saddle (density in vacuum)."], "states": {"about": "All of these are r²SCAN+rVV10's, unless a key names another method. An atom's number is its place in the cell, and a bonded neighbour is any atom within about 1.3 times the sum of the covalent radii, which at a saddle can be a mere contact. Energies count from the surface before the step, with any arriving gas far away. An imaginary wavenumber is from DFT's curvature along a direction that the optimiser's model gave, so its size is a lower limit. Atoms' moments are Hirshfeld's. Where a molecule has no bound empty level, its LUMO is a state of its box. A d band's centre is taken from 10 eV below the Fermi level to 5 eV above. The dipole is the whole cell's, and is positive where its positive end is on top.", "in_order": [{"state": "the surface before the step", "is": "a minimum", "bonded_neighbours_Å": {"Ti82": "N69 2.00, N104 2.12, N95 2.12, N103 2.12, N94 2.12", "Ti86": "N73 2.00, N93 2.12, N94 2.12, N95 2.12, N99 2.12"}, "bader_charges_e": {"Ti82": 1.84, "Ti86": 1.84}, "work_function_eV": 2.79, "d_band_centres_from_the_fermi_level_eV": {"Ti82": 0.6, "Ti86": 0.6}, "dipole_e_Å": -0.14}, {"state": "the arriving gas", "is": "a molecule of SiC₃H₉Cl", "lengths_Å": {"Si105–Cl118": 2.08}, "bonded_neighbours_Å": {"Si105": "C110 1.86, C114 1.86, C106 1.86, Cl118 2.08", "Cl118": "Si105 2.08"}, "bader_charges_e": {"Si105": 2.96, "Cl118": -0.81}, "homo_lumo_gap_eV": {"r²SCAN+rVV10": 7.09}}, {"state": "the path's start", "is": "a minimum", "energy_eV": -0.7, "lengths_Å": {"Si105–Cl118": 2.11, "Si105–Ti82": 4.28, "Cl118–Ti86": 2.79}, "bonded_neighbours_Å": {"Ti82": "N69 2.01, N103 2.12, N94 2.12, N104 2.12, N95 2.12", "Ti86": "N73 2.04, N99 2.12, N93 2.12, N95 2.12, N94 2.13, Cl118 2.79", "Si105": "C114 1.86, C106 1.86, C110 1.86, Cl118 2.11", "Cl118": "Si105 2.11, Ti86 2.79"}, "bader_charges_e": {"Ti82": 1.83, "Ti86": 1.85, "Si105": 2.94, "Cl118": -0.81, "sum over the atoms from the gas": -0.05}, "work_function_eV": 2.18, "dipole_e_Å": 0.24}, {"state": "the saddle", "is": "a saddle", "lengths_Å": {"Si105–Cl118": 2.43, "Si105–Ti82": 3.37, "Cl118–Ti86": 2.53}, "imaginary_wavenumber_per_cm": 150, "bonded_neighbours_Å": {"Ti82": "N69 2.04, N103 2.11, N94 2.11, N104 2.12, N95 2.13", "Ti86": "N73 2.09, N95 2.12, N99 2.12, N93 2.13, N94 2.13, Cl118 2.53", "Si105": "C106 1.88, C114 1.88, C110 1.90, Cl118 2.43", "Cl118": "Si105 2.43, Ti86 2.53"}, "bader_charges_e": {"Ti82": 1.81, "Ti86": 1.9, "Si105": 2.43, "Cl118": -0.73, "sum over the atoms from the gas": -0.48}, "moments_muB": {"cell": 0.97, "Ti82": 0.24, "Ti86": 0.04, "Si105": 0.26, "Cl118": 0.09}, "work_function_eV": 3.09, "dipole_e_Å": -0.35}, {"state": "the path's end", "is": "a minimum", "lengths_Å": {"Si105–Cl118": 3.85, "Si105–Ti82": 2.63, "Cl118–Ti86": 2.35}, "bonded_neighbours_Å": {"Ti82": "N94 2.10, N95 2.12, N103 2.13, N69 2.16, N104 2.16, Si105 2.63", "Ti86": "N95 2.12, N94 2.13, N99 2.13, N93 2.14, N73 2.20, Cl118 2.35", "Si105": "C106 1.89, C114 1.90, C110 1.92, Ti82 2.63", "Cl118": "Ti86 2.35"}, "bader_charges_e": {"Ti82": 1.8, "Ti86": 1.96, "Si105": 1.88, "Cl118": -0.7, "sum over the atoms from the gas": -1.06}, "work_function_eV": 3.92, "dipole_e_Å": -0.89}]}, "structures": {"about": "Positions in Å of the reacting groups and the atoms that hold them, with the vacuum along +z. The slab is periodic in its plane, so two bonded atoms may be printed a cell apart. The minima and saddles are r²SCAN+rVV10's.", "the path's start": "N69 9.94 4.14 10.24; N73 12.43 2.49 10.24; Ti82 9.94 4.14 12.24; Ti86 12.43 2.48 12.29; N93 12.84 0.40 12.38; N94 10.35 2.07 12.39; N95 12.01 4.56 12.40; N99 14.51 2.90 12.38; N103 7.87 3.73 12.40; N104 9.53 6.22 12.39; Si105 11.82 3.92 16.08; C106 11.73 3.38 17.86; H107 11.39 4.21 18.49; H108 11.04 2.55 17.99; H109 12.71 3.06 18.23; C110 10.13 4.31 15.41; H111 9.47 4.72 16.19; H112 10.18 5.07 14.62; H113 9.64 3.42 15.01; C114 13.05 5.28 15.84; H115 13.04 5.64 14.80; H116 12.82 6.13 16.48; H117 14.06 4.94 16.07; Cl118 12.53 2.22 15.06", "the saddle": "N69 9.94 4.14 10.26; N73 12.43 2.49 10.25; Ti82 9.94 4.14 12.30; Ti86 12.43 2.49 12.35; N93 12.84 0.40 12.37; N94 10.34 2.06 12.35; N95 12.02 4.57 12.34; N99 14.51 2.90 12.37; N103 7.87 3.73 12.38; N104 9.52 6.22 12.38; Si105 10.70 4.37 15.57; C106 10.98 3.78 17.33; H107 10.51 4.48 18.03; H108 10.53 2.79 17.49; H109 12.04 3.70 17.57; C110 8.83 4.71 15.55; H111 8.55 5.15 16.51; H112 8.57 5.42 14.76; H113 8.23 3.81 15.40; C114 11.61 6.00 15.32; H115 11.01 6.67 14.69; H116 11.76 6.52 16.28; H117 12.60 5.86 14.87; Cl118 12.27 2.66 14.87", "the path's end": "N69 9.94 4.14 10.25; N73 12.43 2.48 10.28; Ti82 9.94 4.12 12.40; Ti86 12.43 2.48 12.48; N93 12.84 0.39 12.33; N94 10.35 2.06 12.37; N95 12.02 4.56 12.36; N99 14.52 2.90 12.32; N103 7.85 3.72 12.35; N104 9.53 6.24 12.33; Si105 9.58 4.69 14.95; C106 9.43 3.31 16.24; H107 9.28 3.73 17.24; H108 8.57 2.67 16.02; H109 10.32 2.69 16.25; C110 7.93 5.64 15.14; H111 7.76 5.95 16.18; H112 7.88 6.57 14.56; H113 7.06 5.01 14.88; C114 10.94 5.88 15.50; H115 10.97 6.79 14.87; H116 10.81 6.24 16.53; H117 11.92 5.39 15.44; Cl118 12.67 2.40 14.81"}, "notes_on_the_results": {"doubts": ["The program warned of the electronic state or energy of the path's start (density in vacuum).", "The program warned of the electronic state or energy of the saddle (density in vacuum)."]}, "run_times": ["search for the step's paths with the learned potential PET-MAD and D3(BJ) (118 atoms): 4,192 s on 16 vCPUs (AMD EPYC).", "first guesses at the step's saddles with the learned potential PET-MAD and D3(BJ) (118 atoms): 394 s on 16 vCPUs (AMD EPYC).", "searches for saddles and their ends with a learned potential, and not DFT, 3 runs (118 atoms): 49 to 205 s each on one shared H100.", "turning groups about their bonds, with no energies: 4 s on 4 vCPUs (AMD EPYC).", "relaxations with a learned potential, and not DFT, 2 runs (118 atoms): 22 to 56 s each on one shared H100.", "checks of the proposed structures with the learned potential PET-MAD and D3(BJ), 2 runs (118 atoms): 34 to 175 s each on 8 vCPUs (AMD EPYC).", "r²SCAN+rVV10 relaxation in our DFT code, with the learned potential PET-MAD choosing the steps, 8 runs (104 to 118 atoms): 171 to 551 s each on 16 vCPUs (AMD EPYC).", "r²SCAN+rVV10 single point in our DFT code, with a search for lower electronic states, 11 runs (104 to 118 atoms): 831 to 2,750 s each on 16 vCPUs (AMD EPYC, Intel Xeon).", "r²SCAN+rVV10 relaxation of a molecule in our DFT code, with the learned potential PET-MAD choosing the steps (14 atoms): 22 s on 8 vCPUs (AMD EPYC).", "r²SCAN+rVV10 single point of a molecule in our DFT code, with a search for lower electronic states (14 atoms): 30 s on 8 vCPUs (AMD EPYC).", "r²SCAN+rVV10 search for saddles and their ends in our DFT code, with the learned potential PET-MAD choosing the steps (118 atoms): 6,240 s on 16 vCPUs (AMD EPYC).", "r²SCAN+rVV10 search for saddles and their ends in our DFT code, with the learned potential PET-MAD choosing the steps (118 atoms): 10,247 s on 32 vCPUs (AMD EPYC).", "r²SCAN+rVV10 single point in our DFT code, with a search for lower electronic states, 3 runs (118 atoms): 400 to 450 s each on 32 vCPUs (AMD EPYC, Intel Xeon).", "search for the lowest product with the learned potential PET-MAD and D3(BJ) (118 atoms): 398 s on 16 vCPUs (Intel Xeon).", "rev-vdW-DF2 single point in our DFT code, with a search for lower electronic states, 2 runs (104 to 118 atoms): 604 to 623 s each on 16 vCPUs (AMD EPYC).", "RPBE single point in our DFT code, with a search for lower electronic states, 2 runs (104 to 118 atoms): 472 to 518 s each on 16 vCPUs (AMD EPYC).", "rev-vdW-DF2 single point of a molecule in our DFT code, with a search for lower electronic states (14 atoms): 29 s on 8 vCPUs (AMD EPYC).", "RPBE single point of a molecule in our DFT code, with a search for lower electronic states (14 atoms): 21 s on 8 vCPUs (AMD EPYC).", "rev-vdW-DF2 single points on 3 structures in our DFT code, with a search for lower electronic states (118 atoms): 958 s on 32 vCPUs (AMD EPYC).", "RPBE single points on 3 structures in our DFT code, with a search for lower electronic states (118 atoms): 892 s on 32 vCPUs (AMD EPYC).", "r²SCAN+rVV10 force constants by finite differences in our DFT code, 3 runs (104 to 118 atoms): 4,116 to 4,974 s each on 16 vCPUs (AMD EPYC, Intel Xeon).", "r²SCAN+rVV10 force constants by finite differences in our DFT code (14 atoms): 222 s on 8 vCPUs (Intel Xeon).", "r²SCAN+rVV10 force constants by finite differences in our DFT code (118 atoms): 4,287 s on 32 vCPUs (Intel Xeon)."]}